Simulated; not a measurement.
{"formula": "ZnCo(TeO3)Br2", "space_group": "Pccn", "property": "magnetic ground state among collinear orders", "method": {"name": "r²SCAN+U+rVV10 (U = 2.3 eV on Co)", "program": "dft", "known_error": "On oxides and halides with a U in our tests, it told rightly whether a magnet has a net moment or is an antiferromagnet in 158 of 184, missed measured ordered moments by 0.3 μB on average, and gave an order to 10 of 11 that really have none. Its competing phases and elements may have used any of our builds. Put on one zero, their energies agreed within 0.13 meV per atom in nine of ten, but about one magnetic run in fifty ended in another state."}, "notes": ["The moments are spins alone, and a site's is that within a sphere whose radius is about 0.4 of its atom's shortest bond.", "A label such as O1 counts that element's sites, in the structure's order.", "The values with spin–orbit coupling rest on a further run, with no atom moved and the spins started along c. All the others leave it out.", "In our tests on oxides, the gap in r²SCAN with a U missed measured ones by 0.5 eV on average, and was about as often too wide as too narrow."], "caution": "Some of these results are doubtful; see the notes after them.", "values": {"magnetic_order": "antiferromagnetic", "kind_of_order_is_decided_in_this_method": true, "net_moment_μB_per_formula_unit": 0.0, "site_moments_μB": {"Co": [2.56, -2.56], "O1": [0.03, -0.03]}, "with_spin_orbit": {"sizes_of_spin_moments_μB": {"Co": 2.55}}, "without_it_on_the_same_k_points": {"sizes_of_spin_moments_μB": {"Co": 2.56}}, "list_of_orders": [{"order": "the ground state's order (spins opposed in all of the Co–Co pairs at 3.85 Å, all at 5.27 Å and all at 6.70 Å)", "energy_meV_per_magnetic_atom": -9.3}, {"order": "spins opposed in all of the Co–Co pairs at 3.85 Å, none at 5.27 Å and all at 6.70 Å", "energy_meV_per_magnetic_atom": -9.1}, {"order": "spins opposed in all of the Co–Co pairs at 3.85 Å, all at 5.27 Å and none at 6.70 Å", "energy_meV_per_magnetic_atom": -9.1}, {"order": "spins opposed in all of the Co–Co pairs at 3.85 Å, half at 5.27 Å and half at 6.70 Å", "energy_meV_per_magnetic_atom": -9.1}, {"order": "parallel spins", "energy_meV_per_magnetic_atom": 0}]}, "structure": {"cell": {"a": 10.583, "b": 15.818, "c": 7.651}, "sites": [["Zn", "8e", -0.0014, 0.1039, 0.1557], ["Co", "8e", 0.2291, 0.0389, 0.3909], ["Te", "8e", 0.0255, 0.0982, 0.712], ["Br", "8e", 0.0947, 0.2059, 0.3408], ["Br", "8e", 0.2116, 0.6213, 0.4496], ["O", "8e", 0.0531, 0.0097, 0.3073], ["O", "8e", 0.0874, 0.08, 0.9399], ["O", "8e", 0.1876, 0.061, 0.6429]], "relaxed_in": "r²SCAN+U+rVV10 (U = 2.3 eV on Co)", "starting_structure": "a calculated one from the Materials Project"}, "ground_state": {"method": "r²SCAN+U+rVV10", "program": "dft", "energy_above_hull_meV_per_atom": 0}, "notes_on_the_results": {"notes": ["By their coarse meshes of k-points, the list's energies can be several meV off.", "Spins are opposed in all of the Co–Co pairs at 3.85 Å and in all at 5.27 Å.", "This is the lowest state found from 30 collinear starts. The list's distances and energies, per Co, are from rougher runs with fewer k-points, on the structure relaxed from parallel spins. With the two compared states relaxed and with the full k-points, this state lies 9.4 meV per Co below parallel spins. The list leaves out further states, from −8.9 up.", "The electrons with a U may settle in several states, and this is the lowest that a search found in this cell."]}}